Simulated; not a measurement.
{"formula": "Ca3Au4Ga7", "space_group": "C2/m", "property": "plasma frequency and Fermi velocity", "method": {"name": "r²SCAN", "program": "The DFT code and BoltzTraP2 26.3.1", "known_error": "In our tests on 28 metals, its plasma frequencies missed the measured ones by 13% in the median and were mostly too high, most of all in the magnets Fe and FeSn, at 1.7 and 2.6 times the measured."}, "notes": ["BoltzTraP2 interpolated the bands from 1566 irreducible k-points. The sums over the Fermi surface are at 300 K, without spin–orbit coupling. The plasma frequency is Drude's, unscreened. All electrons are taken to have one mean free path λ, which isn't calculated. Correlations that make electrons heavier are left out."], "values": {"plasma_frequency_eV": 4.15, "rms_fermi_velocity_1e5_m_per_s": 6.24, "resistivity_times_mean_free_path_1e-16_ohm_m2": 19.2, "lowest_plasma_frequency_eV": 3.29, "highest_plasma_frequency_eV": 5.04, "resistivity_times_mean_free_path_along_best_axis_1e-16_ohm_m2": 13.6, "resistivity_times_mean_free_path_along_worst_axis_1e-16_ohm_m2": 27.9}, "structure": {"cell": {"a": 15.994, "b": 4.41, "c": 9.5, "beta": 125.17}, "sites": [["Ca", "2a", 0, 0, 0], ["Ca", "4i", 0.3031, 0, 0.3028], ["Au", "4i", 0.1296, 0, 0.8551], ["Au", "4i", 0.3435, 0, 0.7119], ["Ga", "2c", 0, 0, 0.5], ["Ga", "4i", 0.1457, 0, 0.4251], ["Ga", "4i", 0.3281, 0, 0.9685], ["Ga", "4i", 0.4968, 0, 0.2961]], "relaxed_in": "r²SCAN", "starting_structure": "a calculated one from the Alexandria database"}, "ground_state": {"method": "r²SCAN", "program": "dft", "energy_above_hull_meV_per_atom": 23, "magnetic_order": "none"}, "notes_on_the_results": {"notes": ["The plasma frequency is 5.04 eV along b, 3.92 at 21° from [101] and 3.29 at 13° from [10−1], with a root mean square of 4.15. On their own k-mesh, these sums have 0.33 states per eV and atom at the Fermi level.", "The resistivity times λ is 13.6 × 10⁻¹⁶ Ω m² along b, 21.3 at 18° from the normal to the bc plane and 27.9 at 18° from c, with a harmonic mean of 19.2."]}, "run_times": {"this_property": ["r²SCAN single point with band energies, 8 runs (14 atoms, 189 k-points): from 18 s (bands at 85 k-points) to 48 s (bands at 783 k-points) on 16 vCPUs (AMD EPYC), summing to 5.2 min.", "BoltzTraP2, band interpolation and Boltzmann transport, 4 runs (14 atoms, 7 bands): from 4 s (85 irreducible k-points) to 13 s (1,566 irreducible k-points) on 4 vCPUs (AMD EPYC), summing to 30 s.", "Together these used 85 vCPU-minutes."]}}